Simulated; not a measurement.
{"formula": "MgCdO2", "space_group": "I-42d", "property": "elastic stiffness", "method": {"name": "r²SCAN, from the stresses under strains of about 1% with the atoms relaxed, at 0 K", "program": "dft", "known_error": "In our tests of r²SCAN on semiconductors and insulators without moments, the bulk modulus was typically 6% from the measured one (167 crystals), and the shear modulus 4%, mostly too high (57)."}, "notes": ["The constants are the independent ones, in Voigt's notation, with x along a and y in the plane of a and b.", "The first three moduli are a polycrystal's, as Hill's means of Reuss's and Voigt's bounds, and they give the sound speeds and the Debye temperature. The hydrostatic bulk modulus is a single crystal's, in the limit of zero pressure. The minimum conductivity is Cahill's estimate of what vibrations alone would carry in the same solid fully disordered, at high temperature, and isn't the crystal's.", "An elastically stable crystal can still have unstable vibrations.", "The remaining notes are on the crystal's structure and ground state.", "The gap of an oxide of Zn, Cd, In or tetravalent Sn in r²SCAN is often half the real one."], "caution": "Some of these results are doubtful; see the notes after them.", "structure": {"cell": {"a": 4.856, "c": 9.39}, "sites": [["Mg", "4a", 0, 0, 0], ["Cd", "4b", 0, 0, 0.5], ["O", "8d", 0.2089, 0.25, 0.125]], "relaxed_in": "r²SCAN", "starting_structure": "a calculated one from the Alexandria database"}, "values": {"bulk_modulus_GPa": 115, "shear_modulus_GPa": 31.8, "young_modulus_GPa": 87.4, "poisson_ratio": 0.37, "elastically_stable": true, "elastic_constants_GPa": {"C11": 142, "C12": 107, "C13": 105, "C33": 124, "C44": 54.3, "C66": 50.4}, "density_g_per_cm3": 5.06, "hydrostatic_bulk_modulus_GPa": 115, "bulk_modulus_bounds_GPa": [115, 116], "shear_modulus_bounds_GPa": [25.8, 37.8], "universal_anisotropy_index": 2.3, "bulk_over_shear_modulus": 3.62, "young_moduli_along_x_y_z_GPa": [46.6, 46.6, 35.0], "linear_compressibilities_along_x_y_z_per_TPa": [2.15, 2.15, 4.4], "longitudinal_sound_speed_km_per_s": 5.58, "transverse_sound_speed_km_per_s": 2.51, "mean_sound_speed_km_per_s": 2.83, "debye_temperature_K": 351, "minimum_lattice_thermal_conductivity_W_per_m_K": 1.0}, "ground_state": {"method": "r²SCAN", "program": "dft", "energy_above_hull_meV_per_atom": 111, "magnetic_order": "none"}, "notes_on_the_results": {"notes": ["The crystal is so anisotropic that its polycrystal's shear modulus, and what follows from that, is only a rough guide.", "The remaining notes are on the crystal's structure and ground state.", "Another structure of this formula, one from OQMD in space group R-3m, lies 53 meV per atom below the crystal."]}, "run_times": {"this_property": ["r²SCAN relaxation in a fixed cell for the elastic constants, 2 runs (8 atoms, 200 k-points, 4 steps): 10 to 11 s each on 16 vCPUs (AMD EPYC).", "r²SCAN relaxation in a fixed cell for the elastic constants, 3 runs (8 atoms, 200 k-points): from 11 s (1 step) to 28 s (4 steps) on 4 vCPUs (AMD EPYC), summing to 67 s.", "Together these used 10 vCPU-minutes."]}}